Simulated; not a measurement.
{"formula": "Ca6AgSi2", "space_group": "Immm", "property": "relaxed structure and formation energy", "method": {"name": "r²SCAN", "program": "dft", "known_error": "On alloys and other crystals with few anions or none in our tests, it missed measured formation enthalpies by 0.05 eV per atom and volumes by 1.5% on average. Its competing phases and elements may have used any of our builds. Put on one zero, their energies agreed within 0.13 meV per atom in nine of ten, but about one magnetic run in fifty ended in another state."}, "notes": ["A learned potential took the relaxation's first steps, and DFT finished it. No distortion of lower symmetry was looked for, except any that an order of spins or orbitals brings, so the crystal may be unstable against one.", "The hull is built from a list of measured and predicted phases of these elements, in the same method. Most of those were relaxed by a learned potential and then loosely by DFT, which in a few left the potential's cell as it was.", "In our tests the cohesive energies of 22 transition metals missed by 0.4 eV per atom on average, and a compound carries its elements' errors in proportion.", "The states at the Fermi level are averaged over about 0.1 eV.", "A label such as Ca1 counts that element's sites, in the structure's order.", "The formation energy is relative to fcc Ca, fcc Ag and diamond Si.", "Our list of phases has no other structure of this formula, so none was compared.", "r²SCAN can give a metal moments that are too large, or that the real one lacks, and can choose the wrong order."], "caution": "Some of these results are doubtful; see the notes after them.", "values": {"formation_energy_eV_per_atom": -0.349, "energy_above_hull_meV_per_atom": 91, "cohesive_energy_eV_per_atom": 3.09, "band_gap_eV": 0.0, "states_at_fermi_level_per_eV_per_atom": 0.39, "unenhanced_sommerfeld_coefficient_mJ_per_K2_per_mol_of_atoms": 0.92, "density_g_per_cm3": 2.54, "volume_Å3_per_atom": 29.36, "magnetic_order": "ferromagnetic", "kind_of_order_is_decided_in_this_method": false, "net_moment_μB_per_formula_unit": 0.43, "dimensions_of_bonding": 3, "is_polar": false, "nearest_neighbours_Å": {"Si–Si": 2.41, "Ca–Si": 2.99, "Ca–Ag": 3.27}, "neighbours": {"Ca1": "3 Si (1 at 2.99 and 2 at 3.00 Å), 10 Ca at 3.59 to 3.93 Å and 1 Ag at 3.62 Å", "Ca2": "2 Si at 3.07 and 3.33 Å, 2 Ag at 3.27 and 3.39 Å and 9 Ca at 3.59 to 3.92 Å", "Ca3": "3 Si (2 at 3.10 and 1 at 3.31 Å), 2 Ag at 3.30 and 3.84 Å and 9 Ca at 3.55 to 3.93 Å", "Ag1": "8 Ca (4 at 3.27 and 4 at 3.30 Å)", "Ag2": "12 Ca (4 at 3.39, 4 at 3.62 and 4 at 3.84 Å) [icosahedron]", "Si1 and Si2": "1 Si at 2.41 to 2.65 Å and 8 Ca at 2.99 to 3.33 Å"}, "shortest_distances_of_other_pairs_Å": {"Ag–Si": 3.58}, "lowest_mixture_of_other_formulas": [{"formula": "Ca2Si", "space_group": "Pnma", "share_of_atoms": 0.667, "formation_energy_eV_per_atom": -0.544, "structure_is_from": "the Materials Project"}, {"formula": "Ca5Ag3", "space_group": "I4/mcm", "share_of_atoms": 0.222, "formation_energy_eV_per_atom": -0.257, "structure_is_from": "the Materials Project"}, {"formula": "Ca3Ag", "space_group": "Pnma", "share_of_atoms": 0.111, "formation_energy_eV_per_atom": -0.178, "structure_is_by_analogy": true}], "energy_above_that_mixture_meV_per_atom": 91}, "structure": {"cell": {"a": 9.804, "b": 10.022, "c": 10.757}, "sites": [["Ca", "8l", 0, 0.3078, 0.3246], ["Ca", "8m", 0.1999, 0, 0.2429], ["Ca", "8n", 0.1813, 0.2772, 0], ["Ag", "2a", 0, 0, 0], ["Ag", "2c", 0.5, 0.5, 0], ["Si", "4e", 0.3648, 0, 0], ["Si", "4j", 0.5, 0, 0.3881]], "relaxed_in": "r²SCAN", "before_relaxation": {"source": "a calculated one from the Alexandria database", "space_group": "Immm", "cell": {"a": 9.819, "b": 10.053, "c": 10.75}, "sites": [["Ca", "8l", 0, 0.3064, 0.3228], ["Ca", "8m", 0.2025, 0, 0.2427], ["Ca", "8n", 0.1836, 0.2747, 0], ["Ag", "2a", 0, 0, 0], ["Ag", "2c", 0.5, 0.5, 0], ["Si", "4e", 0.3678, 0, 0], ["Si", "4j", 0.5, 0, 0.3891]]}}, "notes_on_the_results": {"notes": ["The magnetic order is undecided, since no order with opposed spins was tried."]}, "run_times": {"relaxation_and_ground_state": ["The learned potential PET-MAD, first guess at the structure, which DFT may not use (18 atoms): 11 s on 4 vCPUs (AMD EPYC).", "r²SCAN single point, 2 runs (18 atoms): 11 s (72 k-points, light settings) and 35 s (3×3×3 k-mesh, spin-polarised) on 4 vCPUs (AMD EPYC).", "r²SCAN single point, 4 runs (18 atoms): from 11 s (192 k-points) to 35 s (192 k-points, spin-polarised) on 16 vCPUs (AMD EPYC), summing to 73 s.", "r²SCAN relaxation, 2 runs (18 atoms, 72 k-points): 16 s (4 steps) and 29 s (spin-polarised, 5 steps) on 16 vCPUs (AMD EPYC).", "r²SCAN single point with band energies (18 atoms, 192 k-points, bands at 90 k-points, spin-polarised): 1.7 min on 16 vCPUs (Intel Xeon).", "Together these used 63 vCPU-minutes."]}}